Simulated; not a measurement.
{"formula": "AgBiZrS4", "space_group": "Imma", "property": "electronic permittivity and Born charges", "method": {"name": "HSE06 perturbation theory, with the ions held, on the structure from r²SCAN", "program": "dft", "known_error": "In our tests of HSE06 on 19 crystals without moments, the electronic permittivity was typically 2% from the measured one, and at worst 35% too low."}, "notes": ["The indices and the reflectance, at normal incidence, hold well below the gap and above the vibrations, and the polarisability is by Clausius and Mossotti's relation. A single permittivity is a mean over directions, and the single index and the reflectance follow from the mean electronic permittivity. The principal indices are listed lowest first, and the birefringence is their spread.", "Tensors have x along a and y in the plane of a and b, and a Born tensor is that of the atom at its site's listed position, with a row for each direction of the field. An element's sites are numbered in the structure's order.", "The structure's stability wasn't tested in HSE06.", "The values leave out spin–orbit coupling.", "The remaining notes are on the crystal's structure and ground state.", "r²SCAN puts Cu's and Ag's filled d levels too high, so such a compound's gap is typically 0.6 to 1.1 eV too narrow, and can close."], "caution": "Some of these results are doubtful; see the notes after them.", "values": {"electronic_permittivity": 8.37, "refractive_index": 2.89, "principal_refractive_indices": [2.835, 2.875, 2.968], "birefringence": 0.134, "reflectance_below_the_gap": 0.236, "electronic_polarisability_Å3_per_formula_unit": 28.9, "electronic_permittivity_tensor": [[8.04, 0, 0], [0, 8.27, 0], [0, 0, 8.81]], "born_charges_e": [{"site": "Ag", "mean": 1.3, "tensor": [[1.28, 0, 0], [0, 1.31, 0], [0, 0, 1.3]]}, {"site": "Bi", "mean": 4.77, "tensor": [[3.52, 0, 0], [0, 6.19, 2.67], [0, 2.74, 4.61]]}, {"site": "Zr", "mean": 5.41, "tensor": [[6.62, 0, 2.53], [0, 3.52, 0], [1.86, 0, 6.11]]}, {"site": "S1", "mean": -2.78, "tensor": [[-3.31, 0, 0], [0, -2.54, -0.47], [0, -0.66, -2.5]]}, {"site": "S2", "mean": -2.96, "tensor": [[-2.39, 0, -0.98], [0, -2.97, 0], [-0.73, 0, -3.51]]}]}, "structure": {"cell": {"a": 7.638, "b": 7.91, "c": 11.264}, "sites": [["Ag", "4e", 0, 0.25, 0.6313], ["Bi", "4a", 0, 0, 0], ["Zr", "4c", 0.25, 0.25, 0.25], ["S", "8h", 0, 0.0256, 0.2476], ["S", "8i", 0.2458, 0.25, 0.477]], "relaxed_in": "r²SCAN", "starting_structure": "a calculated one from the Alexandria database"}, "ground_state": {"method": "r²SCAN", "program": "dft", "energy_above_hull_meV_per_atom": 0, "magnetic_order": "none"}, "notes_on_the_results": {"notes": ["Where the gap without exact exchange is narrow or closed, as it is here, HSE06's electronic permittivity can be far off. In our test on PbS, as HSE06 relaxed it, it was 24% too low."]}, "run_times": {"this_property": ["HSE06 single point (14 atoms, 3×3×3 k-mesh): 20 s on 16 vCPUs (AMD EPYC).", "HSE06 DFPT permittivity and Born charges with their ground state (14 atoms, 3×3×3 k-mesh, further k-points of its own for the field's response): 2.2 min on 32 vCPUs (AMD EPYC).", "Together these used 76 vCPU-minutes."]}}